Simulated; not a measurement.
{"formula": "Li2La2Ti3O10", "space_group": "I4/mmm", "property": "surface energy and band edges", "of": {"face": "(0 0 1)", "termination": "half a plane of Li, with O at 0.63 Å beneath it as cut"}, "method": {"name": "r²SCAN on a slab, with HSE06 for the band edges that are marked so", "program": "dft", "known_error": "In our tests on ten faces, ionisation energies were on average 0.4 eV off in HSE06 and 0.8 in r²SCAN, and up to 1.1 and 1.7 too low (MgO), and seven faces' affinities 0.3 and 0.4 eV off on average, and up to 0.9 and 1.2; the surface energy is untested."}, "notes": ["The cut leaves half of one plane on each side, and a face that ends in a whole plane can have very different values.", "The cut breaks 27.0 Li–O (2.03 Å) bonds per nm², besides 13.5 Li–O (2.79 Å) contacts, for the two new faces together.", "The slab is bare and stoichiometric. A learned potential (PET-OMat) chose its cut and starting positions, from which r²SCAN relaxed it, with its middle held. A reconstruction may have been missed.", "The remaining notes are on the crystal's structure and ground state.", "The gap in r²SCAN is typically 20 to 30% too narrow, by our tests."], "values": {"surface_energy_J_per_m2": 0.91, "ionisation_energy_eV": 5.69, "electron_affinity_eV": 3.12, "ionisation_energy_hse06_eV": 6.47, "electron_affinity_hse06_eV": 2.83, "gap_at_face_eV": 2.57, "tensile_surface_stress_averaged_over_directions_N_per_m": -0.3, "outer_atoms_move_out_from_slab_middle_A": {"Li": -0.5}}, "structure": {"cell": {"a": 3.851, "c": 26.351}, "sites": [["Li", "4d", 0, 0.5, 0.25], ["La", "4e", 0, 0, 0.4183], ["Ti", "2a", 0, 0, 0], ["Ti", "4e", 0, 0, 0.1591], ["O", "4c", 0, 0.5, 0], ["O", "4e", 0, 0, 0.0731], ["O", "4e", 0, 0, 0.2261], ["O", "8g", 0, 0.5, 0.144]], "relaxed_in": "r²SCAN", "starting_structure": "a calculated one from the Materials Project", "slab": {"atoms": 34, "thickness_A": 26.4, "surface_cell": {"a": 3.85, "b": 3.85, "gamma": 90.0}}}, "ground_state": {"method": "r²SCAN", "program": "dft", "energy_above_hull_meV_per_atom": 15, "magnetic_order": "none"}, "run_times": {"this_property": ["The learned potential PET-OMat, first guess at the structure, which DFT may not use (17 atoms): 13 s on 4 vCPUs (AMD EPYC).", "The learned potential PET-OMat, screening and relaxations of candidate slabs, 4 runs: from 2.6 min (at most 128 atoms, 1 face) to 8.0 min (at most 128 atoms, 12 faces) on 16 vCPUs (AMD EPYC), summing to 17 min.", "r²SCAN relaxation in a fixed cell (17 atoms, 25 k-points, cell with vacuum, 6 steps): 18 s on 4 vCPUs (AMD EPYC).", "r²SCAN relaxation in a fixed cell, 7 runs (cell with vacuum): from 10 s (34 atoms, 25 k-points, 2 steps) to 5.3 min (170 atoms, 6 k-points, 18 steps) on 16 vCPUs, summing to 13 min.", "r²SCAN single point, 8 runs: from 9 s (17 atoms, 16 k-points, cell with vacuum) to 44 s (34 atoms, 80 k-points) on 4 vCPUs (AMD EPYC), summing to 3.1 min.", "r²SCAN single point, 13 runs: from 9 s (34 atoms, 42 k-points) to 4.2 min (85 atoms, 60 k-points, cell with vacuum) on 16 vCPUs, summing to 15 min.", "r²SCAN single point with band energies, 4 runs (cell with vacuum): from 26 s (34 atoms, 36 k-points, bands at 39 k-points) to 3.9 min (170 atoms, 8 k-points, bands at 15 k-points) on 16 vCPUs (AMD EPYC), summing to 9.9 min.", "r²SCAN single point with band energies (17 atoms, 49 k-points, bands at 1 k-point): 8 s on 4 vCPUs (AMD EPYC).", "HSE06 single point with band energies (17 atoms, 49 k-points, bands at 2 k-points): 13 s on 16 vCPUs (AMD EPYC).", "HSE06 single point, 4 runs (cell with vacuum): from 16 s (17 atoms, 16 k-points) to 5.5 min (102 atoms, 5 k-points) on 16 vCPUs (AMD EPYC), summing to 8.7 min.", "Together these used 17 vCPU-hours.", "These runs were for 5 cuts of its faces together."]}}